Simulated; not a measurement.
{"subject": "β-Ga₂O₃ with S on 5.56% of the O sites (3.2×10²¹ cm⁻³)", "series": ["Dopants on 5.56% of the O sites of β-Ga₂O₃ (3.2×10²¹ cm⁻³)", "S on O in β-Ga₂O₃"], "host": {"name": "β-Ga₂O₃", "space_group": "C2/m", "conventional_vectors_ang": {"a": [12.256, 0.0, 0.005], "b": [0.0, 3.04, 0.0], "c": [-1.389, 0.0, 5.641]}, "about": "Its lattice was relaxed beforehand in our DFT code, with r²SCAN.", "conduction_edge_at": "Γ", "valence_edge_at": "a point 0.70 Å⁻¹ from Γ"}, "cell": {"about": "One neutral dopant in a periodic cell with the undoped lattice, so the dopants form an ordered array, all of them substitutional, with no pairs, clusters or compensating defects. It doesn't show whether so much can be dissolved, or how much of it would be active in a real sample. In particular, one neutral dopant can't form a negative DX centre by taking another's electron.", "formula": "Ga12O17S", "nearest_dopants_apart_ang": 5.8, "vectors_ang": [[-1.389, 0.0, 5.641], [6.128, 4.56, 0.002], [-6.128, 4.56, -0.002]]}, "structure": {"method": "r²SCAN in VASP 6.6.1 (our patched build), on a k-mesh of 4×4×4, shifted off Γ, with our own optimiser. PBEsol first relaxed 8 starts with no symmetry in a cell of 60 atoms: the dopant on each of the 3 distinct sites, and on the best one or two, with its neighbours moved out or in, with a bond broken in either of two ways, and shaken. r²SCAN then relaxed the lowest few there, each with the symmetry that it nearly had, and the best once more with no symmetry and a bond stretched. The lowest, and up to three others that might be lower at this concentration, were then relaxed in this cell. A form with less symmetry is taken only if it's lower by about 0.03 eV. In r²SCAN, a dopant whose valence differs from the replaced atom's began with a moment, and unless one is given lost it, or was lower without it. A hybrid's own relaxation, which wasn't run, might trap a carrier that this leaves free.", "site": "O 4i, beside 3 Ga (1 of them tetrahedral)", "point_group": "m", "keeps_the_site's_symmetry": true, "dopant's_move_ang": 0.47, "bonds_ang": ["Ga 2.145", "Ga 2.262", "Ga 2.262"], "the_replaced_atom's_bonds_ang": ["Ga 1.836", "Ga 1.945", "Ga 1.945"], "atoms_near_the_dopant_ang": ["S 0.000 0.000 0.000", "Ga -1.004 0.000 -1.896", "Ga -0.839 1.608 1.352", "Ga -0.839 -1.608 1.352", "O -0.948 0.000 2.612", "O 2.026 1.553 -1.100", "O 2.026 -1.553 -1.100", "O 1.096 1.578 2.046", "O 1.096 -1.578 2.046"]}, "lattice_strain": {"method": "r²SCAN in VASP 6.6.1 (our patched build): the doped cell's stress, less the undoped cell's and corrected for the plane waves' cutoff and the forces left on its atoms, over the host's stiffness. This is the strain that would free the cell, to first order, averaged over the dopant's orientations. It includes the free carriers' own effect. The bands below are at the undoped lattice, and the gap's further change is the undoped host's under this strain, in r²SCAN.", "known_error": "Against measured lattices, for 17 dopants in Si, Ge, diamond, GaAs, GaSb and two oxides, the median error in the strain over the dopants' density was 0.25 Å³, or 9%, with every sign right, which passed our check. In those oxides, Nb's in SrTiO₃ was 1% too large, and Sn's in In₂O₃ 37% too small. It has no layered host.", "mean_linear_strain_percent": 1.204, "by_axis_percent": {"along a": 0.371, "along b": 1.242, "normal to a and b": 1.997}, "linear_strain_over_the_dopants'_density_ang3": 3.79, "gap's_further_change_eV": -0.29}, "bands": {"method": "Each method is a self-consistent run in VASP 6.6.1 (our patched build) on the structure above, with a Gaussian smearing of 0.08 eV and no spin–orbit coupling. Our own script unfolds its orbitals by projecting them on the host's Bloch states. A doped cell's band edge is where most of the weight of the host's edge state has gone, so the dopant's own states may lie in the gap beyond it. Where the dopant splits degenerate states, an edge or valley is the mean of those that fold onto one k-point of the cell. Changes are from the same cell with no dopant, and an edge's own shift is against the mean potential at the cores of the host's atoms beyond the dopant's neighbours. A share on an atom is that of the weight within all the atoms' spheres. Carriers count as free where over half of their orbital (or 35%, if that gives a whole number of them) lies on the host's few states nearest the edge, or nearly all on its nearest dozen, and the edge itself holds some. Two filled orbitals that share one such state evenly count as one. The plane waves reach 430 eV, with the PAW files Ga_d_GW, O_GW and S_GW. The array folds host states near the conduction edge onto each other, and the dopant's self-consistent potential mixes them. The scattering potential is the root-mean-square matrix element between those that first become nearly level, about 1.74 eV from the edge and 0.87 Å⁻¹ apart, times the cell's volume. Where a second band is nearly level at the same wavevector, the mean includes the element with it too, which may be zero by symmetry. In the Born approximation the rate of scattering between them goes as its square. It isn't a mobility, and says nothing of scattering between other states. It's left out where the dopant mixes them strongly with further levels. Levels are from the doped cell's valence edge, and their ranges are over the k-points that were run. The dopant's own are the states with over a quarter of their weight on it, within the energies that were looked at. For these levels, an edge that isn't well defined is taken as the undoped cell's, aligned by the potential at the cores, or, in a cell with no free carriers or partly filled band, as its lowest empty level, if that is higher.", "known_error": "For 11 isovalent dopants in tetrahedral hosts and In₂O₃, HSE06's change of gap, with the lattice free, always had the measured sign, and a median error of 0.02 eV, or 18% (15 to 34% in the meta-GGAs). It missed our check on the differences between one host's dopants. In our tests on F in ZnO and Al in Si, a cutoff of 620 eV with finer grids moved the meta-GGAs' change of gap, Fermi level and mass by at most 1%. For Al in 54 atoms of Si, a finer k-mesh moved HSE06's by 3%, 1% and under 1%. The array's shape matters. For 147 dopants in two shapes of cell, scaled to one concentration, r²SCAN's change of gap differed by a median of 0.012 eV (28% of it), and for one in ten by over 0.04 eV, or more than its own size. ", "HSE06, a screened hybrid": {"k_mesh": "3×3×3, through Γ", "spin": "It was run without spin.", "outcome": "It gives no free carriers.", "undoped_gap_eV": 4.151, "conduction_edge": {"shift_eV": 0.254, "weight_kept_percent": 94, "on_the_dopant_percent": 3.0}, "valence_edge": {"note": "It isn't well defined, since the dopant spreads its weight over levels that lie well apart.", "split_between": [{"shift_eV": -0.234, "weight_percent": 55}, {"shift_eV": 0.873, "weight_percent": 30}]}, "gap_between_the_cell's_filled_and_empty_bands_at_the_k_points_run_eV": 3.418, "conduction_band_at_the_level_that_one_electron_for_each_dopant_would_reach": {"slope_over_the_undoped_band's": 0.98, "with_only_the_seven_nearest_put_down_to_the_array": 0.97, "with_the_array's_own_slowing": 0.95, "weight_kept_percent": 91, "on_the_dopant_percent": 3.1, "mostly_in_its_shell": "p", "on_the_replaced_atom_when_undoped_percent": 3.2}, "scattering_potential_for_electrons_eV_ang3": 12.0, "impurity_bands_in_the_gap": [{"mean_eV": 0.48, "range_eV": [0.23, 0.66], "filled_percent": 100, "on_the_dopant_percent": 34, "on_its_neighbours_percent": 11, "can_hold_electrons": 2}, {"mean_eV": 0.84, "range_eV": [0.71, 0.99], "filled_percent": 100, "on_the_dopant_percent": 40, "on_its_neighbours_percent": 8, "can_hold_electrons": 2}], "dopant's_own_levels": [{"shell": "p", "range_at_its_few_k_points_eV": [0.02, 0.99], "on_the_dopant_percent": 37}], "energies_looked_at_eV": [-1.2, 7.9], "notes": ["Its k-mesh is too coarse to give a wide band's mean level or filling, and may part one such band into several entries."]}, "r²SCAN, a meta-GGA": {"k_mesh": "6×6×6, shifted off Γ", "spin": "It was run without spin.", "outcome": "It gives no free carriers.", "undoped_gap_eV": 2.965, "conduction_edge": {"shift_eV": 0.262, "weight_kept_percent": 94, "on_the_dopant_percent": 2.8}, "valence_edge": {"note": "It isn't well defined, since the dopant spreads its weight over levels that lie well apart.", "split_between": [{"shift_eV": -0.252, "weight_percent": 40}, {"shift_eV": -0.177, "weight_percent": 9}, {"shift_eV": 0.65, "weight_percent": 37}]}, "gap_between_the_cell's_filled_and_empty_bands_at_the_k_points_run_eV": 2.492, "conduction_band_at_the_level_that_one_electron_for_each_dopant_would_reach": {"slope_over_the_undoped_band's": 0.98, "with_only_the_seven_nearest_put_down_to_the_array": 0.97, "with_the_array's_own_slowing": 0.95, "weight_kept_percent": 91, "on_the_dopant_percent": 3.1, "mostly_in_its_shell": "p", "on_the_replaced_atom_when_undoped_percent": 3.3}, "scattering_potential_for_electrons_eV_ang3": 12.0, "impurity_bands_in_the_gap": [{"mean_eV": 0.27, "range_eV": [0.07, 0.45], "filled_percent": 100, "on_the_dopant_percent": 29, "on_its_neighbours_percent": 9, "can_hold_electrons": 2}, {"mean_eV": 0.59, "range_eV": [0.46, 0.73], "filled_percent": 100, "on_the_dopant_percent": 36, "on_its_neighbours_percent": 7, "can_hold_electrons": 2}], "dopant's_own_levels": [{"shell": "p", "lies": "in the gap", "mean_eV": 0.43, "range_eV": [0.06, 0.69], "filled_percent": 100, "on_the_dopant_percent": 33}], "energies_looked_at_eV": [-1.2, 6.7]}, "TASK, a meta-GGA made for band gaps": {"k_mesh": "6×6×6, shifted off Γ", "spin": "It was run without spin.", "outcome": "It gives no free carriers.", "undoped_gap_eV": 4.06, "conduction_edge": {"shift_eV": 0.252, "weight_kept_percent": 93, "on_the_dopant_percent": 2.7}, "valence_edge": {"note": "It isn't well defined, since the dopant spreads its weight over levels that lie well apart.", "split_between": [{"shift_eV": -0.25, "weight_percent": 46}, {"shift_eV": 0.71, "weight_percent": 36}]}, "gap_between_the_cell's_filled_and_empty_bands_at_the_k_points_run_eV": 3.503, "conduction_band_at_the_level_that_one_electron_for_each_dopant_would_reach": {"slope_over_the_undoped_band's": 0.98, "with_only_the_seven_nearest_put_down_to_the_array": 0.96, "with_the_array's_own_slowing": 0.94, "weight_kept_percent": 91, "on_the_dopant_percent": 3.0, "mostly_in_its_shell": "p", "on_the_replaced_atom_when_undoped_percent": 3.0}, "scattering_potential_for_electrons_eV_ang3": 8.0, "impurity_bands_in_the_gap": [{"mean_eV": 0.32, "range_eV": [0.11, 0.5], "filled_percent": 100, "on_the_dopant_percent": 30, "on_its_neighbours_percent": 9, "can_hold_electrons": 2}, {"mean_eV": 0.66, "range_eV": [0.53, 0.81], "filled_percent": 100, "on_the_dopant_percent": 36, "on_its_neighbours_percent": 7, "can_hold_electrons": 2}], "dopant's_own_levels": [{"shell": "p", "lies": "in the gap", "mean_eV": 0.49, "range_eV": [0.11, 0.76], "filled_percent": 100, "on_the_dopant_percent": 33}], "energies_looked_at_eV": [-1.3, 7.8]}, "LAK, a meta-GGA made for gaps and bonding": {"k_mesh": "6×6×6, shifted off Γ", "spin": "It was run without spin.", "outcome": "It gives no free carriers.", "undoped_gap_eV": 3.246, "conduction_edge": {"shift_eV": 0.28, "weight_kept_percent": 93, "on_the_dopant_percent": 2.6}, "valence_edge": {"note": "It isn't well defined, since the dopant spreads its weight over levels that lie well apart.", "split_between": [{"shift_eV": -0.261, "weight_percent": 37}, {"shift_eV": -0.196, "weight_percent": 11}, {"shift_eV": 0.607, "weight_percent": 38}]}, "gap_between_the_cell's_filled_and_empty_bands_at_the_k_points_run_eV": 2.842, "conduction_band_at_the_level_that_one_electron_for_each_dopant_would_reach": {"slope_over_the_undoped_band's": 0.98, "with_only_the_seven_nearest_put_down_to_the_array": 0.97, "with_the_array's_own_slowing": 0.95, "weight_kept_percent": 91, "on_the_dopant_percent": 2.9, "mostly_in_its_shell": "p", "on_the_replaced_atom_when_undoped_percent": 3.2}, "scattering_potential_for_electrons_eV_ang3": 17.0, "impurity_bands_in_the_gap": [{"mean_eV": 0.23, "range_eV": [0.04, 0.4], "filled_percent": 100, "on_the_dopant_percent": 29, "on_its_neighbours_percent": 9, "can_hold_electrons": 2}, {"mean_eV": 0.55, "range_eV": [0.42, 0.68], "filled_percent": 100, "on_the_dopant_percent": 35, "on_its_neighbours_percent": 7, "can_hold_electrons": 2}], "dopant's_own_levels": [{"shell": "p", "lies": "in the gap", "mean_eV": 0.4, "range_eV": [0.04, 0.64], "filled_percent": 100, "on_the_dopant_percent": 32}], "energies_looked_at_eV": [-1.2, 7.0]}, "agreement": "The methods agree on the number of free carriers."}, "repeat_in_a_second_code": {"method": "This case was drawn to be run in PBEsol in both VASP and Quantum ESPRESSO 7.5 (PseudoDojo's norm-conserving potentials, at 90 Ry), on the same structure and k-points. That tests the programs and potentials, and not the functional or our unfolding, since both take VASP's weights. Nor are these strains predictions, as the atoms aren't at rest in PBEsol.", "conduction_band's_slope_over_the_undoped_one's": {"VASP": 0.986, "Quantum ESPRESSO": 0.986, "difference_percent": 0}, "linear_strain_over_the_dopants'_density_ang3": {"VASP": 3.51, "Quantum ESPRESSO": 3.49, "difference_percent": -1}}, "run_times": ["PBEsol bands of the doped cell in Quantum ESPRESSO (30 atoms): 206 s on 32 vCPUs (AMD EPYC).", "PBEsol bands of the undoped cell in Quantum ESPRESSO (30 atoms): 156 s on 32 vCPUs (AMD EPYC)."]}